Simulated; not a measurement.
{"formula": "Ag2MgSiTe4", "space_group": "I-42m", "property": "point defect", "of": {"defect": "Te vacancy"}, "method": {"name": "DD-RSH-CAM supercell at one k-point, with the atoms held where r²SCAN+rVV10 left them after a search in PBEsol, and corrected for its size", "program": "VASP 6.6.1, with our DFT code for the band gap and the permittivities, and pydefect 0.10.1 for the correction", "known_error": "Seven anion vacancies' levels were 0.2 eV from measured ones on average."}, "notes": ["Charges from +2 to 0 were calculated, in a supercell of 48 atoms whose images lie 11.7 Å apart. There, at one mean-value k-point, away from Γ, VASP relaxed eight defect structures with PBEsol, and then, with r²SCAN+rVV10, the best at each charge that the defect held. A relaxation stops, often at its first step in the second functional, once it is predicted to gain under 4 meV more in the first or 8 meV in the second, and that gain is counted. One that runs out of steps may have up to 50 meV left. The size correction (after Kumagai and Oba) uses a static permittivity of 9.8 to 9.9 by axis.", "Only the nearest neighbours are listed, so longer bonds may be left out.", "The remaining notes are on the crystal's structure and ground state.", "r²SCAN+rVV10 puts Cu's and Ag's filled d levels too high, so such a compound's gap is typically 0.6 to 1.1 eV too narrow, and can close.", "With spin–orbit coupling a gap in r²SCAN+rVV10 is usually too narrow, so it needn't be nearer the real one than the gap without."], "caution": "Some of these results are doubtful; see the notes after them.", "structure": {"cell": {"a": 6.27, "c": 12.535}, "sites": [["Ag", "4d", 0, 0.5, 0.25], ["Mg", "2a", 0, 0, 0], ["Si", "2b", 0, 0, 0.5], ["Te", "8i", 0.2297, 0.2297, 0.3799]], "relaxed_in": "r²SCAN+rVV10", "starting_structure": "a calculated one, made by putting other elements into a structure from the Materials Project or the Crystallography Open Database and relaxing it with the learned potential PET-OMat"}, "values": {"host_band_gap_eV": 1.71, "stable_charges": [2, 1, 0], "further_charges_may_be_stable": true, "transition_levels": [{"charges": "+2/+1", "above_valence_band_eV": 0.38, "below_conduction_band_eV": 1.33}, {"charges": "+1/0", "above_valence_band_eV": 0.62, "below_conduction_band_eV": 1.08}]}, "ground_state": {"method": "r²SCAN+rVV10", "program": "our DFT code", "energy_above_hull_meV_per_atom": 30, "magnetic_order": "none"}, "notes_on_the_results": {"notes": ["VASP then ran DD-RSH-CAM on three of the defect's structures and on the perfect cell, with the atoms held. Those are the states that were stable in r²SCAN or might become so, and the hybrid hasn't tested any other charge. The valence-band top is the perfect cell's highest level, moved by r²SCAN's step from its k-point to the true top, and the gap of 1.7 eV is DD-RSH-CAM's by our DFT code. These values leave out spin–orbit coupling, which narrows the ground state's gap by 0.18 eV. DD-RSH-CAM's share of exact exchange falls from 100% at short range to 12% at long range, which is the inverse of the crystal's electronic permittivity, and is half way between at 0.4 Å.", "As the Fermi level rises through the gap, the defect's charge goes from +2 to +1, then 0. (+2/+1) lies 0.38 eV above the valence-band top and 1.33 eV below the conduction-band bottom. (+1/0) lies 0.62 eV above the valence-band top and 1.08 eV below the conduction-band bottom. No negative state was found to be stable in the gap.", "Counting from the valence-band top, the study from r²SCAN+rVV10's energies, in HSE06's gap of 1.4 eV, has (+2/+1) at 0.18 eV; (+1/0) at 0.43 eV. That puts (+2/+1) 1.25 eV and (+1/0) 1.00 eV below HSE06's conduction-band bottom.", "At a charge of +2, one Mg atom nearby moves 2.1 Å away from the site, and then has 4 Te at 2.81 to 3.38 Å, 2 Ag at 2.97 Å and 1 Si at 3.23 Å. At a charge of +1, with one unpaired electron and 67% of the atoms' spin on one Si and two Te, one Mg atom nearby moves 2.1 Å away from the site, and then has 4 Te at 2.80 to 3.40 Å, 2 Ag at 2.96 Å and 1 Si at 3.27 Å. At a charge of 0, one Mg atom nearby moves 1.9 Å away from the site, and then has 3 Te at 2.79 to 2.89 Å, 2 Ag at 2.99 to 3.02 Å and 1 Si at 3.35 Å.", "No run was made at a negative charge, since the search stops where PBEsol shows no level of the defect's own for more electrons, so such a state isn't ruled out."]}, "run_times": {"this_property": ["Our DFT code, r²SCAN DFPT permittivity and Born charges with their ground state (8 atoms, 5×5×5 k-mesh, further k-points of its own for the field's response): 1.8 min on 4 vCPUs (Intel Xeon 6975P-C).", "Our DFT code, RPA@r²SCAN dielectric matrix at one q-point with its ground state (8 atoms, 4 k-points, 1,028 empty bands, 150 eV screening cutoff): 34 s on 16 vCPUs (AMD EPYC).", "Our DFT code, DD-RSH-CAM single point (8 atoms, 75 k-points): 72 s on 16 vCPUs (AMD EPYC).", "Our DFT code, DD-RSH-CAM's screened stand-in single point with band energies (8 atoms, 75 k-points, bands at 2 k-points): 1.8 min on 16 vCPUs (AMD EPYC).", "Our DFT code, r²SCAN single point, 2 runs (8 atoms): 10 s (36 k-points) and 12 s (147 k-points) on 4 vCPUs (AMD EPYC).", "Our DFT code, r²SCAN single point with band energies, 2 runs (8 atoms, 36 k-points): 12 s (bands at 17 k-points) and 16 s (bands at 39 k-points) on 4 vCPUs (AMD EPYC).", "Our DFT code, HSE06 single point with band energies (8 atoms, 75 k-points, bands at 3 k-points): 78 s on 16 vCPUs (AMD EPYC).", "Our DFT code, r²SCAN single point with band energies (8 atoms, 75 k-points, bands at 4 k-points): 12 s on 4 vCPUs (Intel Xeon Platinum 8488C).", "Our DFT code, r²SCAN DFPT Γ-point phonons, permittivity and Born charges with their ground state (8 atoms, 5×5×5 k-mesh, 7×7×7 k-mesh for the density and further k-points of its own for the field's response): 4.6 min on 4 vCPUs (Intel Xeon 6975P-C).", "pydefect, finite-size charge corrections, 9 runs: 2 to 3 s each on 4 vCPUs, summing to 20 s.", "Its runs, timed or not, include those on the perfect crystal, and the semilocal search for the defect's structures."]}}